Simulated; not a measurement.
{"formula": "RbHSO4", "space_group": "Pc", "property": "spin–orbit splittings at the band edges", "method": {"name": "r²SCAN with spin–orbit coupling", "program": "dft", "known_error": "In our tests on 11 semiconductors with no atom heavier than tellurium, r²SCAN's split-off energies were typically 5% under the measured ones (in Carrier and Wei, arXiv:cond-mat/0403409), while its gaps are usually too narrow, and its spin splittings have had only one test against measurement (Sakano et al., arXiv:1205.3005)."}, "notes": ["The bands, and so the gap, were made self-consistent with spin–orbit coupling, with no atom moved.", "Coordinates of k are in the reciprocal axes of the conventional cell.", "The remaining notes are on the crystal's structure and ground state.", "The gap in r²SCAN is typically 20 to 30% too narrow, by our tests."], "structure": {"cell": {"a": 14.347, "b": 4.585, "c": 14.774, "beta": 120.9}, "sites": [["Rb", "2a", 0, 0.0139, 0], ["Rb", "2a", 0.2508, 0.4184, 0.3296], ["Rb", "2a", 0.5001, 0.1557, 0.7511], ["Rb", "2a", 0.7466, 0.4088, 0.579], ["H", "2a", 0.0035, 0.4313, 0.3046], ["H", "2a", 0.246, 0.0214, 0.0222], ["H", "2a", 0.4974, 0.4032, 0.0653], ["H", "2a", 0.7553, 0.0144, 0.2772], ["S", "2a", 0.2527, 0.4548, 0.0855], ["S", "2a", 0.4991, 0.0201, 0.9874], ["S", "2a", 0.7475, 0.4455, 0.3338], ["S", "2a", 0.997, 0.0084, 0.743], ["O", "2a", 0.0398, 0.2364, 0.3313], ["O", "2a", 0.0908, 0.0946, 0.7362], ["O", "2a", 0.1567, 0.4726, 0.5906], ["O", "2a", 0.215, 0.2211, 0.9947], ["O", "2a", 0.2911, 0.2993, 0.5492], ["O", "2a", 0.3397, 0.3263, 0.1823], ["O", "2a", 0.4004, 0.0961, 0.8892], ["O", "2a", 0.4972, 0.1922, 0.0797], ["O", "2a", 0.5011, 0.2828, 0.5177], ["O", "2a", 0.5973, 0.1054, 0.9883], ["O", "2a", 0.6596, 0.3179, 0.3426], ["O", "2a", 0.7105, 0.3031, 0.7617], ["O", "2a", 0.7831, 0.2167, 0.2775], ["O", "2a", 0.8438, 0.4912, 0.9354], ["O", "2a", 0.9096, 0.1176, 0.146], ["O", "2a", 0.9586, 0.2433, 0.7838]], "relaxed_in": "r²SCAN", "starting_structure": "a calculated one from the Materials Project"}, "values": {"r²SCAN_gap_without_the_coupling_eV": 6.22, "r²SCAN_gap_with_the_coupling_eV": 6.22, "valence_top_at": "zone-boundary point k = (0, 0.5, 0)", "conduction_bottom_at": "Γ", "valence_spin_splitting_meV": 0, "valence_spin_splitting_coefficient_α_eV_Å": "under 0.05", "conduction_spin_splitting_meV": 0, "conduction_spin_splitting_coefficient_α_eV_Å": "under 0.05"}, "ground_state": {"method": "r²SCAN", "program": "dft", "energy_above_hull_meV_per_atom": 0, "magnetic_order": "none"}, "notes_on_the_results": {"notes": ["Without the coupling, neither edge is a threefold level that lies clear of the other bands, so no split-off energy is given.", "Spins at the valence edge: the band's two branches lie within 1 meV of each other. Near the zone-boundary point k = (0, 0.5, 0) they have no splitting that is linear in k, or one with a coefficient under 0.05 eV Å.", "Spins at the conduction edge: the band's two branches lie within 1 meV of each other. Near Γ they have no splitting that is linear in k, or one with a coefficient under 0.05 eV Å."]}, "run_times": {"this_property": ["r²SCAN+SOC single point with band energies (56 atoms, 15 k-points, with a search for the band edges over many further k-points): 6.6 min on 16 vCPUs (Intel Xeon)."]}}